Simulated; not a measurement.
{"formula": "Au2F", "space_group": "C2", "property": "optical response and colour of a metal", "method": {"name": "r²SCAN", "program": "dft", "known_error": "In our tests on 21 metals, its reflectance near 633 nm missed the measured one by 4 percentage points in the median, but by 19 to 28 in copper, TiN and AuAl₂, and in an earlier test by 38 in VN."}, "notes": ["The spectrum is that of independent particles, without local fields or spin–orbit coupling. The free electrons' damping isn't calculated, but taken as 0.1 eV. The transitions between bands are smeared by 0.1 eV, and their lifetimes, which would smooth peaks and dips, are left out.", "r²SCAN puts the filled d bands of Au too high, so any transitions from them begin too low, in a true metal by some tenths of an eV.", "The lowest plasmon is taken as the first energy at which ε₁ rises through zero with an ε₂ under 2, or under 5 if that zero is sharp."], "values": {"unscreened_plasma_energy_of_free_electrons_eV": 5.2, "least_unscreened_plasma_energy_over_polarisations_eV": 2.55, "polarisation_of_plasmon_and_onset": "in the direction in which the crystal conducts best", "lowest_plasmon_eV": null, "interband_onset_eV": 0.47, "reflectance_percent": {"450 nm": 33, "550 nm": 38, "633 nm": 44, "650 nm": 45}, "permittivity_at_633_nm": {"ε1": 2.0, "ε2": 4.9}, "interband_ε2": {"0.5 eV": 0.59, "0.75 eV": 2.1, "1 eV": 6.7, "1.25 eV": 5.8, "1.5 eV": 4.9, "2 eV": 4.5, "3 eV": 9.6, "5 eV": 7.4}, "colour_CIELAB": {"L*": 68, "a*": 3, "b*": 7, "C*": 8}, "sunlight_absorbed_by_an_opaque_piece_percent": 50, "daylight_through_a_10_nm_film_percent": 50, "width_of_hyperbolic_range_eV": 0.97, "absorption_of_a_small_sphere_in_water_um2_per_um3": {"400 to 700 nm": 25, "700 to 1350 nm": 8.6}, "mean_interband_ε2_from_800_to_2500_nm": 4.3}, "structure": {"cell": {"a": 5.04, "b": 2.868, "c": 6.902, "beta": 109.41}, "sites": [["Au", "4c", 0.0002, 0, 0.6881], ["F", "2a", 0, 0.0398, 0]], "relaxed_in": "r²SCAN", "starting_structure": "a guess, made by putting other elements into another crystal's structure, and relaxing or resizing it with learned potentials"}, "ground_state": {"method": "r²SCAN", "program": "dft", "energy_above_hull_meV_per_atom": 34, "magnetic_order": "none"}, "notes_on_the_results": {"notes": ["A reflectance is a flat surface's at normal incidence, and the colour is that of its mirror reflection in daylight. They and ε are means over polarisations. The film is free-standing, and the sunlight is AM1.5G. The sphere is far smaller than the wavelength, and a value for a range is a mean over photon energy.", "The crystal is so anisotropic that the film is calculated from the whole tensor of ε, and not from its mean. The film's value is the daylight that passes through flat grains which are much wider than the wavelength, averaged over all their orientations, for unpolarised light that falls face on. A single crystal 10 nm thick would pass 45 to 60%, depending on its orientation. A film whose grains are far smaller than its thickness would pass 50%, by Bruggeman's effective medium. We haven't tested either model of the grains against a measured film, and grains of a size between them can give a value outside both.", "The free electrons' plasma energy is 5.20 eV (6.3 along b, 5.9 along a and 2.5 perpendicular to the ab plane). The plasmon is given for light polarised in the direction in which the crystal conducts best. That polarisation's ε₁ first rises through zero at 2.48 eV, but with an ε₂ of 4.2 that is too damped to count as a plasmon. With such a loss a zero counts only if its width is under a fifth of its energy, and this one's width is 1.19 eV. That polarisation has no plasmon up to 24 eV.", "Up to 8 eV, the mean ε₂ of the transitions between bands has local peaks of 7.0 at 1.1 eV, 10 at 2.8 eV and 8.0 at 4.5 eV. For light polarised in the direction in which the crystal conducts best, the ε₂ of the transitions between bands first reaches 1 at 0.47 eV.", "At 633 nm, by axis, ε is −3.5 + 5.5i along b, −3.0 + 6.0i at 4° from a and 12 + 3.3i nearly perpendicular to the ab plane. Depending on the polarisation, the reflectance runs from 32 to 51%, a contrast of 19 points.", "Between 0.5 and 5 eV, a small sphere of it in water absorbs with its most prominent peak at 2.21 eV, where its cross-section for each volume is 28 μm² per μm³ and ε is −1.8 + 4.9i for the polarisation that absorbs most. By 5 eV that cross-section has risen further, to 60. The sphere's plasmon needs ε₁ near −3.5 and a small ε₂.", "From 0.73 eV to 1.70 eV the crystal is hyperbolic: ε₁ is negative for one polarisation and positive for another, and in both larger in size than ε₂. The loss matters least at 0.84 eV, where ε is −34 + 7.2i at 5° from a and 6.7 + 2.6i nearly perpendicular to the ab plane. Its lower end is set by the positive ε₁, and just beyond it ε is 2.4 + 2.4i nearly perpendicular to the ab plane. Its upper end is set by the negative ε₁, and just beyond it ε is −5.7 + 5.8i along b.", "The remaining notes are on the crystal's structure and ground state.", "The crystal's relaxation began in space group P1 with 3 atoms in the primitive cell, and ended within 0.03 Å of the higher symmetry of space group C2."]}, "run_times": {"this_property": ["r²SCAN single point with independent-particle optics (3 atoms, 1,350 k-points, 675-point k-mesh for the optics, 38 bands, k·p interpolation between the k-points): 64 s on 4 vCPUs (AMD EPYC)."]}}